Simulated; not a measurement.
{"formula": "Ti12TaSn3", "space_group": "Pmmm", "property": "Mössbauer parameters", "of": {"nucleus": "119Sn"}, "method": {"name": "r²SCAN", "program": "dft", "known_error": "In our tests its isomer shifts missed 27 measured ones by 0.12 mm/s on average, and its splittings were typically a quarter off, and too large for tin(II)."}, "notes": ["The parameters are for atoms at rest. Velocities are for the γ ray of 23.87 keV. The splitting has the sign of eQVzz, for the excited level's tabulated quadrupole moment Q of −132 mb (Stone, IAEA, INDC(NDS)-0833, 2021). A site's number counts its element's sites in the structure's order.", "The hyperfine field rests on the calculated magnetic order, leaves out its orbital and dipolar parts, and isn't given as a value. At Sb in Pd₂MnSb it was 15% too large (Phys. Rev. C 13, OSTI 7362589).", "The isomer shift is against CaSnO₃ or SnO₂, from the density at the nucleus by a straight line that is fitted to the measured shifts of 27 sites. How well it ranks similar crystals hasn't been tested.", "Spin–orbit coupling is left out, which can move the gradients at and beside Ta and Sn. In our tests it moved some heavy elements' by next to nothing, and Bi's in Bi₂Se₃ by over half.", "The gradients are those of the magnetic state, whose order, uneven filling of the orbitals or slight distortion can give a site a gradient or an asymmetry that the structure's symmetry forbids.", "The remaining notes are on the crystal's structure and ground state.", "r²SCAN can give a metal moments that are too large, or that the real one lacks, and can choose the wrong order."], "caution": "The crystal's structure or ground state is in some doubt; see the notes after the results.", "values": {"sites": {"Sn1": {"isomer_shift_mm_per_s": 1.5, "quadrupole_splitting_mm_per_s": 0.29, "Vzz_1e21_V_per_m2": -3.23, "asymmetry": 0.65, "Vzz_axis": "along a", "contact_hyperfine_field_T": null}, "Sn2": {"isomer_shift_mm_per_s": 1.53, "quadrupole_splitting_mm_per_s": -0.16, "Vzz_1e21_V_per_m2": 1.8, "asymmetry": 0.72, "Vzz_axis": "along b", "contact_hyperfine_field_T": null}}, "mean_isomer_shift_mm_per_s": 1.52}, "structure": {"cell": {"a": 5.243, "b": 5.276, "c": 10.396}, "sites": [["Ti", "2i", 0.2542, 0, 0], ["Ti", "2j", 0.2514, 0, 0.5], ["Ti", "2r", 0, 0.5, 0.1247], ["Ti", "2r", 0, 0.5, 0.3797], ["Ti", "4v", 0.5, 0.2505, 0.2409], ["Ta", "1f", 0.5, 0.5, 0], ["Sn", "1h", 0.5, 0.5, 0.5], ["Sn", "2q", 0, 0, 0.2517]], "relaxed_in": "r²SCAN", "starting_structure": "a calculated one from the Alexandria database"}, "ground_state": {"method": "r²SCAN", "program": "dft", "energy_above_hull_meV_per_atom": 24, "magnetic_order": "ferrimagnetic", "kind_of_order_is_decided_in_this_method": false}, "notes_on_the_results": {"notes": ["At Sn1 the calculation gives a contact hyperfine field of −28.1 T, counted as positive along the crystal's net spin moment.", "At Sn2 the calculation gives a contact hyperfine field of −17.7 T, counted as positive along the crystal's net spin moment.", "By Löwdin's projections, Sn1's valence shell holds 1.37 s and 3.51 p electrons, of which the p orbital along the axis of Vzz holds 1.17 electrons, and the two across it 1.17 each on average; Sn2's valence shell holds 1.37 s and 3.50 p electrons, of which the p orbital along the axis of Vzz holds 1.16 electrons, and the two across it 1.17 each on average. These counts move charge from anions to cations, so they compare only between sites with like neighbours, and to about 0.03 electron. In our tests an imbalance of under 0.2 electron followed the gradient poorly. In a few test crystals an s electron was worth about +3.6 mm/s of shift, and a p electron −0.4.", "The remaining notes are on the crystal's structure and ground state.", "The magnetic order is undecided, since the lowest states are too close to rank with confidence."]}, "run_times": {"this_property": ["r²SCAN single point with electric field gradients, 2 runs (16 atoms, spin-polarised): 42 s (294 k-points) and 66 s (648 k-points) on 16 vCPUs (AMD EPYC).", "r²SCAN single point (16 atoms, 384 k-points, spin-polarised): 78 s on 16 vCPUs (AMD EPYC).", "Together these used 50 vCPU-minutes."]}}